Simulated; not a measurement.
{"formula": "CoP2", "space_group": "P2_1/c", "property": "relaxed structure and ground state", "method": {"name": "PBE", "program": "VASP 6.6.1", "in_general": "The crystal is relaxed with density functional theory in VASP, a plane-wave PAW code, using PBE, a GGA functional, with spin. DFT starts from a learned potential's guess (PET-MAD or PET-OMat) where that lies near the starting structure, and from the starting structure too where the guess goes far. A few collinear magnetic orders are tried wherever a moment survives, and the relaxation keeps the starting symmetry unless such an order lowers it. All this is at 0 K, for perfectly ordered crystals, without zero-point energy, spin–orbit coupling, a Hubbard U or long-range dispersion forces. VASP gives the energies, forces and stresses, and our own optimiser moves the atoms and the cell, with the stress corrected for the finite cutoff."}, "values": {"volume_Å3_per_atom": 13.1, "density_g_per_cm3": 5.11, "formation_energy_eV_per_atom": -0.566, "band_gap_eV": 0.48, "least_direct_gap_eV": 0.49, "magnetic_order": "none"}, "structure": {"cell": {"a": 5.54, "b": 5.546, "c": 5.614, "beta": 114.33}, "sites": [["Co", "4e", 0.2279, 0.0013, 0.2113], ["P", "4e", 0.1609, 0.1288, 0.8175], ["P", "4e", 0.3424, 0.6272, 0.1312]], "relaxed_in": "PBE", "starting_structure": "a measured one from the Crystallography Open Database", "before_relaxation": {"space_group": "P2_1/c", "cell": {"a": 5.551, "b": 5.549, "c": 5.614, "beta": 114.71}, "sites": [["Co", "4e", 0.2292, 0.0012, 0.2141], ["P", "4e", 0.1617, 0.1279, 0.818], ["P", "4e", 0.341, 0.6267, 0.1352]]}}, "measured": ["Measured at an unlisted temperature: a = 5.551 Å, b = 5.549 Å, c = 5.614 Å and β = 114.71° (Jeitschko et al., Journal of Solid State Chemistry 52, 320, 1984; COD 1536136). The relaxed volume is 0.1% larger. In the measured cell, the relaxed fractional coordinates put every atom within 0.03 Å of its measured place."], "notes_on_the_results": {"notes": ["Relaxed CoP₂: space group P2_1/c, 12 atoms in the primitive cell, 13.10 Å³ per atom, 5.11 g/cm³", "Neighbours: Co has 6 P at 2.20 to 2.29 Å and 1 Co at 2.66 Å [CoP₆ octahedron, angles 80 to 106°]. P1 has 3 Co (1 at 2.20 and 2 at 2.21 Å) and 1 P at 2.23 Å. P2 has 1 P at 2.23 Å and 3 Co (1 at 2.27, 1 at 2.28 and 1 at 2.29 Å).", "Formation energy: −0.566 eV per atom, from ferromagnetic hcp Co (space group P6_3/mmc) and black P (space group Cmce; measured enthalpies start from red P or else from white P, which lies higher).", "Magnetism: no moments survive from a start with parallel spins.", "Band gap (PBE): 0.48 eV, indirect, from the zone-boundary point k = (0.5, 0, 0) to a point near k = (0.18, 0.42, 0.23). The least direct gap is 0.49 eV, at the zone-boundary point k = (0.5, 0, 0). Here k is in the reciprocal axes of the conventional cell."]}, "run_times": {"this_calculation": ["The learned potential PET-OMat, first guess at the structure, which DFT may not use (12 atoms): 7 s on 4 vCPUs (Intel Xeon).", "VASP, PBE single point, 2 runs (12 atoms): 34 s (36 k-points, spin-polarised, light settings) and 97 s (128 k-points) on 16 vCPUs (Intel Xeon).", "The learned potential PET-OMat, finite-difference Hessian to precondition DFT's relaxation (12 atoms): 12 s on 4 vCPUs (Intel Xeon).", "VASP, PBE relaxation (12 atoms, 72 k-points, 3 steps): 1.8 min on 16 vCPUs (AMD EPYC).", "VASP, PBE single point with band energies (12 atoms, 128 k-points, bands at 337 k-points): 3.1 min on 16 vCPUs (AMD EPYC).", "Together these used 1.9 vCPU-hours."]}}